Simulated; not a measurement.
{"formula": "RbK2Bi", "space_group": "Fm-3m", "property": "relaxed structure and formation energy", "method": {"name": "r²SCAN+rVV10", "program": "our DFT code"}, "notes": ["A learned potential took the relaxation's first steps, and DFT finished it. No distortion of lower symmetry was looked for, except any that an order of spins or orbitals brings, so the crystal may be unstable against one.", "The values with spin–orbit coupling rest on a further run, with no atom moved. All the others leave it out. In our tests on six compounds, our DFT code and VASP differed by 0.01 eV per atom on average in the coupling's effect on the formation energy.", "The hull is built from a list of measured and predicted phases of these elements, in the same method. Most of those were relaxed by a learned potential and then loosely by DFT, which in a few left the potential's cell as it was.", "Without spin–orbit coupling, which lowers free atoms of Tl, Pb, Bi and Po, the cohesive energy is too high.", "The formation energy is relative to bcc Rb, bcc K and rhombohedral Bi.", "The relaxed crystal is itself among the listed phases, one from the Materials Project.", "Its two gaps alone don't show whether spin–orbit coupling has inverted the bands.", "Without spin–orbit coupling, the gap in r²SCAN+rVV10 of a compound of Pb, Bi or Po can be far wider than the real one, as it is in PbTe and Bi₂Te₃.", "With spin–orbit coupling a gap in r²SCAN+rVV10 is usually too narrow, unless the bands are inverted, so it needn't be nearer the real one than the gap without."], "structure": {"cell": {"a": 8.598}, "sites": [["Rb", "4a", 0, 0, 0], ["K", "8c", 0.25, 0.25, 0.25], ["Bi", "4b", 0.5, 0.5, 0.5]], "relaxed_in": "r²SCAN+rVV10", "before_relaxation": {"source": "a calculated one from the Alexandria database", "space_group": "Fm-3m", "cell": {"a": 8.801}, "sites": [["Rb", "4a", 0, 0, 0], ["K", "8c", 0.25, 0.25, 0.25], ["Bi", "4b", 0.5, 0.5, 0.5]]}}, "values": {"formation_energy_eV_per_atom": -0.522, "energy_above_hull_meV_per_atom": 0, "cohesive_energy_eV_per_atom": 1.83, "band_gap_eV": 0.83, "gap_is_direct": true, "least_direct_gap_eV": 0.83, "density_g_per_cm3": 3.89, "volume_Å3_per_atom": 39.73, "magnetic_order": "none", "formation_energy_with_spin_orbit_eV_per_atom": -0.506, "band_gap_with_spin_orbit_eV": 0.42, "least_direct_gap_with_spin_orbit_eV": 0.42, "dimensions_of_bonding": 3, "is_polar": false, "nearest_neighbours_Å": {"K–Bi": 3.72, "Rb–K": 3.72}, "neighbours": {"Rb": "8 K at 3.72 Å and 6 Bi at 4.30 Å", "K": "4 Bi at 3.72 Å, 4 Rb at 3.72 Å and 6 K at 4.30 Å", "Bi": "8 K at 3.72 Å and 6 Rb at 4.30 Å"}, "lowest_mixture_of_other_formulas": [{"formula": "K3Bi", "space_group": "P6_3/mmc", "share_of_atoms": 0.5, "formation_energy_eV_per_atom": -0.507, "structure_is_from": "the Materials Project"}, {"formula": "Rb2KBi", "space_group": "P6_3/mmc", "share_of_atoms": 0.5, "formation_energy_eV_per_atom": -0.499, "structure_is_from": "OQMD"}], "energy_above_that_mixture_meV_per_atom": -19}, "notes_on_the_results": {"notes": ["An estimate puts this formula's other structure higher. It rests on a stored DFT result in VASP's r²SCAN+rVV10, shifted by a fit to the scale of our DFT code's r²SCAN+rVV10. Only the shift depends on a structure that a learned potential relaxed. The nearest is in space group P-6m2, and is estimated to lie about 25 meV per atom higher.", "No moments survive from a start with parallel spins.", "The band gap is direct, at Γ."], "on_the_method": {"known_error": "On compounds with a large volume per atom in our tests, it missed measured formation enthalpies by 0.06 eV per atom and volumes by 1.7% on average. Its competing phases and elements may have used any of our builds. Put on one zero, their energies agreed within 0.13 meV per atom in nine of ten, but about one magnetic run in fifty ended in another state."}}, "run_times": {"relaxation_and_ground_state": ["The learned potential PET-MAD, first guess at the structure, which DFT may not use (4 atoms): 14 s on 4 vCPUs (AMD EPYC).", "Our DFT code, r²SCAN+rVV10 single point, 2 runs (4 atoms, 4×4×4 k-mesh): 4 s and 6 s (spin-polarised) on 4 vCPUs (AMD EPYC).", "Our DFT code, r²SCAN+rVV10 relaxation, 2 runs (4 atoms): 6 s (6×6×6 k-mesh, 3 steps) and 8 s (5×5×5 k-mesh, 4 steps) on 4 vCPUs (AMD EPYC).", "Our DFT code, r²SCAN+rVV10 single point with band energies, 2 runs (4 atoms, 5×5×5 k-mesh): 4 s (bands at 2 k-points) and 7 s (bands at 47 k-points) on 4 vCPUs (AMD EPYC).", "Our DFT code, r²SCAN+rVV10+SOC single point with band energies (4 atoms, 4×4×4 k-mesh, bands at 6 k-points): 6 s on 4 vCPUs (AMD EPYC).", "Our DFT code, r²SCAN+rVV10+SOC single point with band energies (4 atoms, 4×4×4 k-mesh, with a search for the band edges over many further k-points): 6 s on 16 vCPUs (AMD EPYC).", "Together these used 5.3 vCPU-minutes."]}}